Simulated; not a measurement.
{"formula": "AgRuTeO6", "space_group": "P-31c", "property": "electronic permittivity and Born charges", "method": {"name": "HSE06 perturbation theory, with the ions held, on the structure from r²SCAN, in its magnetic order and averaged over that order's domains", "program": "dft", "known_error": "In our tests of HSE06 on 15 magnetic insulators, beside four in which it gave no value or didn't finish, the electronic permittivity was typically 6% from the measured one, and no crystal's mean error was much over 10%, except in two compounds of Eu, whose values were 20 and 51% too high, but no tested crystal had a moment on a 4d or 5d metal."}, "notes": ["The indices and the reflectance, at normal incidence, hold well below the gap and above the vibrations, and the polarisability is by Clausius and Mossotti's relation. A single permittivity is a mean over directions, and the single index and the reflectance follow from the mean electronic permittivity. The principal indices are listed lowest first, and the birefringence is their spread.", "Tensors have x along a and y in the plane of a and b, and a Born tensor is that of the atom at its site's listed position, with a row for each direction of the field.", "The structure's stability wasn't tested in HSE06.", "The values leave out spin–orbit coupling.", "The remaining notes are on the crystal's structure and ground state.", "The magnetic orders were compared without spin–orbit coupling, which is strong on Ru, and can change which is lowest.", "r²SCAN can choose the wrong magnetic order, or give one to a crystal that really has none."], "caution": "Some of these results are doubtful; see the notes after them.", "values": {"electronic_permittivity": 6.54, "refractive_index": 2.56, "principal_refractive_indices": [2.239, 2.703, 2.703], "birefringence": 0.464, "reflectance_below_the_gap": 0.192, "electronic_polarisability_Å3_per_formula_unit": 18.1, "electronic_permittivity_tensor": [[7.31, 0, 0], [0, 7.31, 0], [0, 0, 5.01]], "born_charges_e": [{"site": "Ag", "mean": 1.38, "tensor": [[1.37, -0.05, 0], [0.05, 1.37, 0], [0, 0, 1.4]]}, {"site": "Ru", "mean": 5.5, "tensor": [[6.48, 0, 0], [0, 6.48, 0], [0, 0, 3.56]]}, {"site": "Te", "mean": 5.27, "tensor": [[7.13, 0, 0], [0, 7.13, 0], [0, 0, 1.57]]}, {"site": "O", "mean": -2.03, "tensor": [[-2.63, -1.06, -0.23], [-1.45, -2.36, -0.43], [-0.33, -0.61, -1.09]]}]}, "structure": {"cell": {"a": 5.192, "c": 10.003}, "sites": [["Ag", "2b", 0, 0, 0], ["Ru", "2c", "1/3", "2/3", 0.25], ["Te", "2d", "2/3", "1/3", 0.25], ["O", "12i", -0.0016, 0.372, 0.1432]], "relaxed_in": "r²SCAN", "starting_structure": "a calculated one from the Alexandria database"}, "ground_state": {"method": "r²SCAN", "program": "dft", "energy_above_hull_meV_per_atom": 0, "magnetic_order": "antiferromagnetic"}, "notes_on_the_results": {"notes": ["Where the gap without exact exchange is narrow or closed, as it is here, HSE06's electronic permittivity can be far off.", "The remaining notes are on the crystal's structure and ground state.", "A non-collinear magnetic order, of which none was calculated, is likely to be lower.", "In its magnetic order, a distortion shifts atoms by up to 0.02 Å, which is averaged out in the structure that is given.", "The ground state's band edges weren't searched for again with spin–orbit coupling, so its gap with that may be too wide.", "Without a U, the gap in r²SCAN of a compound with moments on an open d shell can be several times too narrow."]}, "run_times": {"this_property": ["HSE06 single point (36 atoms, 20 k-points, spin-polarised): 56 s on 16 vCPUs (Intel Xeon).", "HSE06 DFPT permittivity and Born charges with their ground state (36 atoms, 20 k-points, further k-points of its own for the field's response, spin-polarised): 28 min on 32 vCPUs (Intel Xeon).", "Together these used 15 vCPU-hours."]}}